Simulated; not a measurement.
{"formula": "TlCuMnSe2", "space_group": "I-4m2", "property": "magnetic ground state among collinear orders", "method": {"name": "r²SCAN", "program": "dft", "known_error": "On insulators without a U in our tests, it told rightly whether a magnet has a net moment or is an antiferromagnet in 124 of 135, missed measured ordered moments by 0.4 μB on average, and gave an order to 9 of 22 that really have none. Its competing phases and elements may have used any of our builds. Put on one zero, their energies agreed within 0.13 meV per atom in nine of ten, but about one magnetic run in fifty ended in another state."}, "notes": ["The moments are spins alone, and a site's is that within a sphere whose radius is about 0.4 of its atom's shortest bond.", "The values with spin–orbit coupling rest on a further run, with no atom moved and the spins started along c. All the others leave it out.", "With spin–orbit coupling a gap in r²SCAN is usually too narrow, so it needn't be nearer the real one than the gap without."], "caution": "Some of these results are doubtful; see the notes after them.", "values": {"magnetic_order": "antiferromagnetic", "kind_of_order_is_decided_in_this_method": true, "net_moment_μB_per_formula_unit": 0.0, "site_moments_μB": {"Mn": [4.06, -4.06]}, "with_spin_orbit": {"sizes_of_spin_moments_μB": {"Mn": 4.06}}, "without_it_on_the_same_k_points": {"sizes_of_spin_moments_μB": {"Mn": 4.06}}, "list_of_orders": [{"order": "the ground state's order (spins opposed in all of the Mn–Mn pairs at 4.07 Å and half at 7.58 Å)", "energy_meV_per_magnetic_atom": -133}, {"order": "spins opposed in half of the Mn–Mn pairs at 4.07 Å and half at 7.58 Å", "energy_meV_per_magnetic_atom": -71}, {"order": "spins opposed in none of the Mn–Mn pairs at 4.07 Å and all at 7.58 Å", "energy_meV_per_magnetic_atom": -7.8}, {"order": "parallel spins", "energy_meV_per_magnetic_atom": 0}]}, "structure": {"cell": {"a": 4.048, "c": 13.956}, "sites": [["Tl", "2a", 0, 0, 0], ["Cu", "2c", 0, 0.5, 0.25], ["Mn", "2d", 0, 0.5, 0.75], ["Se", "4e", 0, 0, 0.357]], "relaxed_in": "r²SCAN", "starting_structure": "a calculated one from the Materials Project"}, "ground_state": {"method": "r²SCAN", "program": "dft", "energy_above_hull_meV_per_atom": 0}, "notes_on_the_results": {"notes": ["By their coarse meshes of k-points, the list's energies can be several meV off.", "Spins are opposed in all of the Mn–Mn pairs at 4.05 Å and in none at 5.73 Å. The spins form alternating (110) layers, 2.9 Å apart.", "This is the lowest state found from four collinear starts. The list's distances and energies, per Mn, are from rougher runs with fewer k-points, on the structure relaxed from parallel spins. With the two compared states relaxed and with the full k-points, this state lies 140 meV per Mn below parallel spins.", "Without a U, the gap in r²SCAN of a compound with moments on an open d shell can be several times too narrow."]}}